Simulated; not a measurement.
{"formula": "Tb2InGe2", "space_group": "P4/mbm", "property": "electric field gradients and quadrupole couplings", "method": {"name": "r²SCAN", "program": "our DFT code", "known_error": "In our tests on 74 crystals, 83 quadrupole couplings of various elements lay typically 10% from the measured ones, and within 25% four times in five, though small ones can be far off."}, "notes": ["The gradients are for atoms at rest. Vzz is the tensor's principal value of largest size. A coupling is the size of eQVzz/h, for the isotope's tabulated quadrupole moment Q (Stone, IAEA, INDC(NDS)-0833, 2021).", "Spin–orbit coupling is left out, which can move the gradients at and beside In. In our tests it moved some heavy elements' by next to nothing, and Bi's in Bi₂Se₃ by over half.", "In our tests on five metals of lanthanides with 4f in the core, each relaxed in both codes, our DFT code's and VASP's gradients at atoms other than the lanthanide and Pt differed by up to a quarter, and small ones and their asymmetries by more.", "Any hyperfine field from the 4f moments of Tb is left out.", "The remaining notes are on the crystal's structure and ground state.", "Tb is calculated as trivalent, with its 4f electrons held in the core, so their moment and levels are left out. Its PAW file is pslibrary's, regenerated with an added f projector that was set by agreement with VASP."], "caution": "Some of these results are doubtful; see the notes after them.", "structure": {"cell": {"a": 7.365, "c": 4.205}, "sites": [["Tb", "4g", 0.1789, 0.6789, 0], ["In", "2b", 0, 0, 0.5], ["Ge", "4h", 0.3795, 0.8795, 0.5]], "relaxed_in": "r²SCAN", "starting_structure": "a measured one from the Crystallography Open Database"}, "values": {"sites": {"Tb": {"Vzz_1e21_V_per_m2": null}, "In": {"Vzz_1e21_V_per_m2": -7.88, "asymmetry": 0.0, "Vzz_axis": "along c", "isotope": "115In", "quadrupole_coupling_size_MHz": 147, "highest_NQR_line_MHz": 24.5}, "Ge": {"Vzz_1e21_V_per_m2": -11.4, "asymmetry": 0.14, "isotope": "73Ge", "quadrupole_coupling_size_MHz": 54.1, "highest_NQR_line_MHz": 9.0}}}, "ground_state": {"method": "r²SCAN", "program": "our DFT code", "energy_above_hull_meV_per_atom": 0, "magnetic_order_without_4f_moments": "none"}, "notes_on_the_results": {"notes": ["In 10²¹ V/m², Vzz comes out as +10.4 (asymmetry 0.42) at Tb. That isn't given as a value, since the 4f electrons are frozen as a round shell, which leaves out their own gradient.", "By Löwdin's projections, In's p orbital along the axis of Vzz holds 0.84 electrons, and the two across it 0.62 each on average. These counts move charge from anions to cations, so they compare only between sites with like neighbours, and to about 0.03 electron. In our tests such counts followed large changes of a gradient, but not always those of about 10%.", "At Ge, a coarser mesh of k-points may change the gradient by up to a quarter, or by 0.04 × 10²¹ V/m² where it is small."]}, "run_times": {"this_property": ["Our DFT code, r²SCAN single point with electric field gradients (10 atoms, 1,664 k-points): 14 s on 16 vCPUs (AMD EPYC).", "Our DFT code, r²SCAN single point with electric field gradients (10 atoms, 792 k-points): 31 s on 4 vCPUs (AMD EPYC).", "Our DFT code, r²SCAN single point (10 atoms, 384 k-points): 18 s on 4 vCPUs (AMD EPYC).", "Together these used 7.0 vCPU-minutes."]}}